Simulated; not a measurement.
{"formula": "Hf2Co17", "space_group": "R-3m", "property": "orbital make-up of the electronic states", "method": {"name": "r²SCAN, with Löwdin's projections of the states", "program": "our DFT code", "known_error": "In our tests on 61 crystals, our DFT code and VASP agreed within 0.05 eV on a centre and 1 point on a share nine times in ten, but another choice of orbitals often changes a share by 10 to 60% of itself, and typically moves a centre by 0.1 eV, or by 0.3 for an early metal's d and 0.7 for a metal's p."}, "notes": ["Our DFT code projects the states on free atoms' orbitals, made orthogonal by Löwdin's method, and our own script averages over energy, so counts and shares are approximate.", "A shell's centre is the mean energy of the middle 80% of its filled states, over all its element's atoms, and its marks are the means around their 10% and 90% points. Its count includes its share of the bonds, so a formally empty shell has one too.", "Energies are from the Fermi level, and states are counted down to −12 eV, or −17 for Hf 5d. A shell may have gaps between its marks, so its centre is a mean and needn't be a level. Weight in a distant band can pull a mark far out, and the centre too.", "Densities of states are of both spins, and are converged to about 5%, except beside narrow peaks and in dips. Those at the Fermi level are averaged over about 0.1 eV, so beside a steep edge they take in its tail.", "The rest of the states lies in shells that aren't named, such as most elements' outer s, or in no orbital, as between the atoms. Most metals' empty p shells aren't projected on, so their neighbours' counts and shares take in part of that weight.", "These states are calculated without spin–orbit coupling, which would split Hf 5d.", "The remaining notes are on the crystal's structure and ground state.", "r²SCAN puts the magnetic metals Cr, Fe and Co too low in energy beside many of their compounds, so one that has been made can seem unstable, most of all where that element is among its competing phases.", "r²SCAN can give a metal moments that are too large, or that the real one lacks, and can choose the wrong order."], "values": {"filled_shells": {"Hf 5d": {"electrons_per_atom": 3.1, "centre_eV": -2.97, "lower_mark_eV": -5.5, "upper_mark_eV": -0.6}, "Co 3d": {"electrons_per_atom": 7.8, "centre_eV": -2.95, "lower_mark_eV": -5.0, "upper_mark_eV": -1.0}}, "states_at_the_fermi_level_per_eV_per_atom": 0.7, "mean_states_per_eV_per_atom_in_ranges_from_the_fermi_level": {"−1.5 to 0 eV": 0.82, "−0.3 to 0 eV": 0.83, "0 to 0.3 eV": 0.89, "0 to 1.5 eV": 1.15}, "shares_at_the_fermi_level_percent": {"Co 3d": 80, "Hf 5d": 8, "the rest": 12}, "states_at_the_fermi_level_per_eV_per_atom_of_its_element": {"Hf 5d": 0.55, "Co 3d": 0.62}}, "structure": {"cell": {"a": 8.095, "c": 12.004}, "sites": [["Hf", "6c", 0, 0, 0.3405], ["Co", "6c", 0, 0, 0.0959], ["Co", "9d", 0.5, 0, 0.5], ["Co", "18f", 0.3033, 0, 0], ["Co", "18h", 0.1654, 0.8346, 0.4883]], "relaxed_in": "r²SCAN", "starting_structure": "a calculated one from the Alexandria database"}, "ground_state": {"method": "r²SCAN", "program": "our DFT code", "energy_above_hull_meV_per_atom": 39, "magnetic_order": "ferromagnetic"}, "notes_on_the_results": {"notes": ["Within 1.5 eV of the Fermi level the density of states, per eV and atom and averaged over about 0.1 eV, is highest (1.52) at +0.85 eV. It stays above half of that from +0.08 to +1.43 eV. Within 1.5 eV of the Fermi level it is lowest (0.64) at the upper end of that range."]}, "run_times": {"this_property": ["Our DFT code, r²SCAN single point with density of states (19 atoms, 6×6×6 k-mesh, 11×11×11 k-mesh for the density of states, spin-polarised): 3.8 min on 16 vCPUs (Intel Xeon)."]}}